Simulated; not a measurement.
{"formula": "CuPdOSe", "space_group": "P4/nmm", "property": "surface energy and work function", "of": {"face": "(1 1 0)", "termination": "half a plane of CuOSe, with Pd at 1.53 Å beneath it as cut"}, "method": {"name": "r²SCAN on a slab", "program": "dft", "known_error": "In our r²SCAN tests, work functions were 0.2 eV too low on average and up to 0.7 (37 faces of 16 crystals), and five elements' mean surface energies within 21% of measurement; compounds' are untested."}, "notes": ["The surface stress is rough: in our test on one face of a metal, it went from 0.8 to 1.9 N/m with the mesh and the thickness.", "The cut leaves half of one plane on each side, and a face that ends in a whole plane can have very different values.", "The cut breaks 9.9 Cu–Pd (2.64 Å), 9.9 Pd–Se (2.64 Å) and 5.0 Pd–Pd (3.06 Å) bonds per nm², for the two new faces together.", "The slab is bare and stoichiometric. A learned potential (PET-OMat) chose its cut and starting positions, from which r²SCAN relaxed it, with its middle held. A reconstruction may have been missed, and no other thickness was tried."], "caution": "Some of these results are doubtful; see the notes after them.", "structure": {"origin_choice": 2, "cell": {"a": 4.325, "c": 6.58}, "sites": [["Cu", "2c", 0.25, 0.25, 0.2305], ["Pd", "2a", 0.75, 0.25, 0], ["O", "2c", 0.25, 0.25, 0.5105], ["Se", "2c", 0.25, 0.25, 0.7688]], "relaxed_in": "r²SCAN", "starting_structure": "a calculated one from the Open Quantum Materials Database", "slab": {"atoms": 32, "thickness_A": 12.2, "surface_cell": {"a": 6.12, "b": 6.58, "gamma": 90.0}}}, "values": {"surface_energy_J_per_m2": null, "work_function_eV": 5.23, "tensile_surface_stress_averaged_over_directions_N_per_m": 0.9, "outer_atoms_move_out_from_slab_middle_A": {"Cu": -0.84, "O": 0.09, "Se": -0.01}}, "ground_state": {"method": "r²SCAN", "program": "dft", "energy_above_hull_meV_per_atom": 476, "magnetic_order": "none"}, "notes_on_the_results": {"notes": ["Relaxed in a learned potential, the crystal would itself distort in this face's cell. That may have lowered the surface energy by up to 0.26 J/m², so it isn't given as a value. The slab's free planes may have distorted too, so its other values are less sure.", "Relaxing moves O atoms by up to 1.6 Å, so the values are of a face that has rearranged, and may no longer end as it was cut.", "The atoms of so soft a crystal can stay where the learned potential left them, with forces under the limit, so the outer atoms' moves are unsure.", "Another cut of this face, which the learned potential puts about as low or lower, wasn't calculated to the end or failed a check."]}, "run_times": {"this_property": ["The learned potential PET-OMat, first guess at the structure, which DFT may not use (8 atoms): 11 s on 4 vCPUs (AMD EPYC).", "The learned potential PET-OMat, screening and relaxations of candidate slabs, 3 runs (at most 112 atoms): from 2.1 min (1 face) to 7.3 min (12 faces) on 16 vCPUs, summing to 14 min.", "r²SCAN relaxation in a fixed cell, 5 runs (cell with vacuum): from 61 s (64 atoms, 18 k-points, 6 steps) to 3.7 min (48 atoms, 25 k-points, 13 steps) on 16 vCPUs, summing to 9.9 min.", "r²SCAN single point, 6 runs: from 40 s (16 atoms, 990 k-points) to 3.2 min (48 atoms, 49 k-points, cell with vacuum) on 16 vCPUs, summing to 8.1 min.", "r²SCAN single point, 3 runs (8 atoms): from 25 s (1,755 k-points) to 74 s (1,715 k-points) on 4 vCPUs (AMD EPYC), summing to 2.4 min.", "Together these used 8.7 vCPU-hours.", "These runs were for 5 cuts of its faces together."]}}